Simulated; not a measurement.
{"formula": "NbCr2B4", "space_group": "Immm", "property": "orbital make-up of the electronic states", "method": {"name": "r²SCAN, with Löwdin's projections of the states", "program": "our DFT code", "known_error": "In our tests on 61 crystals, our DFT code and VASP agreed within 0.05 eV on a centre and 1 point on a share nine times in ten, but another choice of orbitals often changes a share by 10 to 60% of itself, and typically moves a centre by 0.1 eV, or by 0.3 for an early metal's d and 0.7 for a metal's p."}, "notes": ["Our DFT code projects the states on free atoms' orbitals, made orthogonal by Löwdin's method, and our own script averages over energy, so counts and shares are approximate.", "A shell's centre is the mean energy of the middle 80% of its filled states, over all its element's atoms, and its marks are the means around their 10% and 90% points. Its count includes its share of the bonds, so a formally empty shell has one too.", "Energies are from the Fermi level, and states are counted down to −17 eV. A shell may have gaps between its marks, so its centre is a mean and needn't be a level. Weight in a distant band can pull a mark far out, and the centre too.", "Densities of states are of both spins, and are converged to about 5%, except beside narrow peaks and in dips. Those at the Fermi level are averaged over about 0.1 eV, so beside a steep edge they take in its tail.", "The rest of the states lies in shells that aren't named, such as most elements' outer s, or in no orbital, as between the atoms. Most metals' empty p shells aren't projected on, so their neighbours' counts and shares take in part of that weight.", "The remaining notes are on the crystal's structure and ground state.", "r²SCAN puts the magnetic metals Cr, Fe and Co too low in energy beside many of their compounds, so one that has been made can seem unstable, most of all where that element is among its competing phases.", "r²SCAN can give a metal moments that are too large, or that the real one lacks, and can choose the wrong order."], "caution": "The crystal's structure or ground state is in some doubt; see the notes after the results.", "values": {"filled_shells": {"Nb 4d": {"electrons_per_atom": 4.1, "centre_eV": -4.3, "lower_mark_eV": -9.8, "upper_mark_eV": -0.9}, "Cr 3d": {"electrons_per_atom": 5.0, "centre_eV": -2.43, "lower_mark_eV": -5.7, "upper_mark_eV": -0.4}, "B 2p": {"electrons_per_atom": 2.5, "centre_eV": -5.13, "lower_mark_eV": -9.6, "upper_mark_eV": -2.4}}, "states_at_the_fermi_level_per_eV_per_atom": 0.4, "mean_states_per_eV_per_atom_in_ranges_from_the_fermi_level": {"−1.5 to 0 eV": 0.42, "−0.3 to 0 eV": 0.49, "0 to 0.3 eV": 0.29, "0 to 1.5 eV": 0.41}, "shares_at_the_fermi_level_percent": {"Cr 3d": 71, "Nb 4d": 16, "B 2p": 11, "the rest": 2}, "states_at_the_fermi_level_per_eV_per_atom_of_its_element": {"Nb 4d": 0.43, "Cr 3d": 0.98, "B 2p": 0.077}}, "structure": {"cell": {"a": 3.019, "b": 3.167, "c": 13.182}, "sites": [["Nb", "2a", 0, 0, 0], ["Cr", "4j", 0.5, 0, 0.187], ["B", "4i", 0, 0, 0.4292], ["B", "4j", 0.5, 0, 0.3572]], "relaxed_in": "r²SCAN", "starting_structure": "a calculated one from the Alexandria database"}, "ground_state": {"method": "r²SCAN", "program": "our DFT code", "energy_above_hull_meV_per_atom": 14, "magnetic_order": "antiferromagnetic"}, "notes_on_the_results": {"notes": ["Within 1.5 eV of the Fermi level the density of states, per eV and atom and averaged over about 0.1 eV, is highest (0.67) at −0.40 eV. It stays above half of that from −0.78 to +0.13 eV. Within 1.5 eV of the Fermi level it is lowest (0.19) at +0.30 eV.", "The remaining notes are on the crystal's structure and ground state.", "In its magnetic order, a distortion strains the crystal by up to 0.3%, which is averaged out in the structure that is given."]}, "run_times": {"this_property": ["Our DFT code, r²SCAN single point with density of states (14 atoms, 648 k-points, 3,840-point k-mesh for the density of states, spin-polarised): 63 s on 16 vCPUs (AMD EPYC)."]}}